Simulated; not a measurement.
{"formula": "Cs2CdGe3Se8", "space_group": "P2_12_12_1", "property": "relaxed structure and ground state", "method": {"name": "r²SCAN+rVV10", "program": "dft", "in_general": "The crystal is relaxed with density functional theory in a plane-wave PAW code, using r²SCAN+rVV10, with spin. That is r²SCAN, a meta-GGA functional, with the nonlocal rVV10 term for dispersion forces. DFT starts from a learned potential's guess (PET-MAD or PET-OMat) where that lies near the starting structure, and from the starting structure too where the guess goes far. A few collinear magnetic orders are tried wherever a moment survives, and the relaxation keeps the starting symmetry unless such an order lowers it. All this is at 0 K, for perfectly ordered crystals, without zero-point energy, spin–orbit coupling or a Hubbard U."}, "structure": {"cell": {"a": 7.716, "b": 12.597, "c": 17.847}, "sites": [["Cs", "4a", 0.2307, 0.1874, 0.3472], ["Cs", "4a", 0.2446, 0.1187, 0.9492], ["Cd", "4a", 0.0176, 0.0014, 0.6534], ["Ge", "4a", 0.0178, 0.5272, 0.3452], ["Ge", "4a", 0.2368, 0.5532, 0.675], ["Ge", "4a", 0.2412, 0.5633, 0.0167], ["Se", "4a", 0.0049, 0.9121, 0.2635], ["Se", "4a", 0.0005, 0.401, 0.4477], ["Se", "4a", 0.0065, 0.1279, 0.7717], ["Se", "4a", 0.0138, 0.1275, 0.5341], ["Se", "4a", 0.2177, 0.3687, 0.6408], ["Se", "4a", 0.2246, 0.1361, 0.1509], ["Se", "4a", 0.2317, 0.3785, 0.0496], ["Se", "4a", 0.2409, 0.365, 0.8414]], "relaxed_in": "r²SCAN+rVV10", "starting_structure": "a measured one from the Crystallography Open Database", "before_relaxation": {"space_group": "P2_12_12_1", "cell": {"a": 7.705, "b": 12.682, "c": 17.821}, "sites": [["Cs", "4a", 0.2319, 0.1877, 0.3469], ["Cs", "4a", 0.2455, 0.1227, 0.9483], ["Cd", "4a", 0.0206, 0.0009, 0.6529], ["Ge", "4a", 0.0205, 0.527, 0.3455], ["Ge", "4a", 0.2355, 0.5508, 0.6759], ["Ge", "4a", 0.2397, 0.5618, 0.0166], ["Se", "4a", 0.002, 0.9136, 0.2626], ["Se", "4a", 0.0029, 0.4026, 0.4477], ["Se", "4a", 0.0079, 0.1244, 0.7716], ["Se", "4a", 0.0149, 0.1254, 0.5337], ["Se", "4a", 0.2187, 0.3691, 0.6398], ["Se", "4a", 0.2219, 0.1349, 0.1502], ["Se", "4a", 0.2316, 0.3803, 0.0514], ["Se", "4a", 0.2381, 0.3667, 0.8421]]}}, "values": {"volume_Å3_per_atom": 30.98, "density_g_per_cm3": 4.7, "formation_energy_eV_per_atom": -0.748, "cohesive_energy_eV_per_atom": 3.37, "band_gap_eV": 1.83, "least_direct_gap_eV": 1.85, "magnetic_order": "none"}, "measured": ["Measured at an unlisted temperature: a = 7.705 Å, b = 12.682 Å and c = 17.821 Å (Morris et al., Chemistry of Materials, 2013; COD 4001810). The relaxed volume is 0.4% smaller. In the measured cell, the relaxed fractional coordinates put every atom within 0.06 Å of its measured place."], "notes_on_the_results": {"notes": ["Relaxed Cs₂CdGe₃Se₈: space group P2_12_12_1, 56 atoms in the primitive cell, 30.98 Å³ per atom, 4.70 g/cm³", "Neighbours: Cs1 has 10 Se at 3.56 to 4.36 Å, 1 Cs at 4.27 Å and 4 Ge at 4.37 to 4.58 Å [1 more Se at 4.66 Å]. Cs2 has 9 Se at 3.61 to 3.96 Å. Cd has 4 Se at 2.63 to 2.66 Å [CdSe₄ tetrahedron, angles 98 to 116°]. Ge1, Ge2 and Ge3 have 4 Se at 2.31 to 2.43 Å [GeSe₄ tetrahedron, angles 97 to 117°]. Se1 and Se7 have 2 Ge at 2.38 to 2.43 Å (83 to 101° apart) and 3 Cs at 3.73 to 4.16 Å. Se2 has 2 Ge at 2.39 and 2.43 Å (103° apart) and 3 Cs (1 at 3.69, 1 at 3.81 and 1 at 4.36 Å). Se3 and Se6 have 1 Ge at 2.31 to 2.32 Å, 1 Cd at 2.64 to 2.65 Å (Ge–Se–Cd 96 to 103°) and 2 Cs at 3.56 to 3.80 Å. Se4 has 1 Ge at 2.31 Å, 1 Cd at 2.66 Å (Ge–Se–Cd 97°) and 3 Cs (1 at 3.81, 1 at 3.83 and 1 at 3.92 Å). Se5 has 2 Ge at 2.40 and 2.41 Å (83° apart) and 2 Cs at 3.83 and 4.03 Å. Se8 has 1 Ge at 2.31 Å, 1 Cd at 2.63 Å (Ge–Se–Cd 103°) and 1 Cs at 3.65 Å. The shortest Ge–Ge distance is 3.19 Å and Cd–Ge 3.70 Å.", "Formation energy: −0.748 eV per atom, from bcc Cs (space group Im-3m), hcp Cd (space group P6_3/mmc), Ge (space group Fd-3m) and trigonal Se (space group P3_121).", "Magnetism: no moments survive from a start with parallel spins.", "Band gap (r²SCAN+rVV10): 1.83 eV, indirect, from a point near k = (0, 0.31, 0) to Γ. At their nearest, the two edges' k-points lie 0.15 Å⁻¹ apart. The least direct gap is 1.85 eV, at a point near k = (0, 0.31, 0). Here k is in the reciprocal axes of the conventional cell."]}, "run_times": {"this_calculation": ["The learned potential PET-MAD, first guess at the structure, which DFT may not use (56 atoms): 22 s on 4 vCPUs (AMD EPYC).", "r²SCAN+rVV10 single point, 2 runs (56 atoms): 54 s (6 k-points, spin-polarised) and 76 s (45 k-points) on 16 vCPUs (AMD EPYC).", "r²SCAN+rVV10 relaxation (56 atoms, 6 k-points, 7 steps): 69 s on 16 vCPUs (AMD EPYC).", "r²SCAN+rVV10 single point with band energies, 2 runs (56 atoms, 8 k-points): 84 s (bands at 28 k-points) and 1.9 min (bands at 14 k-points) on 16 vCPUs (AMD EPYC).", "Together these used 1.8 vCPU-hours."]}}